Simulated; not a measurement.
{"formula": "Sr2PtGa10", "space_group": "I4/mmm", "property": "relaxed structure and formation energy", "method": {"name": "r²SCAN", "program": "dft", "known_error": "On alloys and other crystals with few anions or none in our tests, it missed measured formation enthalpies by 0.05 eV per atom and volumes by 1.5% on average. Its competing phases and elements may have used any of our builds. Put on one zero, their energies agreed within 0.13 meV per atom in nine of ten, but about one magnetic run in fifty ended in another state."}, "notes": ["A learned potential took the relaxation's first steps, and DFT finished it. No distortion of lower symmetry was looked for, except any that an order of spins or orbitals brings, so the crystal may be unstable against one.", "The values with spin–orbit coupling rest on a further run, with no atom moved. All the others leave it out.", "The hull is built from a list of measured and predicted phases of these elements, in the same method. Most of those were relaxed by a learned potential and then loosely by DFT, which in a few left the potential's cell as it was.", "In our tests the cohesive energies of 22 transition metals missed by 0.4 eV per atom on average, and a compound carries its elements' errors in proportion.", "The states at the Fermi level are averaged over about 0.1 eV.", "A label such as Ga1 counts that element's sites, in the structure's order.", "The formation energy is relative to fcc Sr (ferromagnetic in r²SCAN, unlike the real metal; the moments lower that metal by about 8 meV per Sr atom), fcc Pt and α-Ga.", "Our list of phases has no other structure of this formula, so none was compared."], "values": {"formation_energy_eV_per_atom": -0.525, "energy_above_hull_meV_per_atom": 0, "cohesive_energy_eV_per_atom": 3.42, "band_gap_eV": 0.0, "states_at_fermi_level_per_eV_per_atom": 0.28, "unenhanced_sommerfeld_coefficient_mJ_per_K2_per_mol_of_atoms": 0.65, "density_g_per_cm3": 6.82, "volume_Å3_per_atom": 19.98, "magnetic_order": "none", "formation_energy_with_spin_orbit_eV_per_atom": -0.522, "band_gap_with_spin_orbit_eV": 0.0, "states_at_fermi_level_with_spin_orbit_per_eV_per_atom": 0.27, "dimensions_of_bonding": 3, "is_polar": false, "nearest_neighbours_Å": {"Ga–Ga": 2.5, "Pt–Ga": 2.59, "Sr–Ga": 3.31}, "neighbours": {"Sr": "16 Ga at 3.31 to 3.54 Å", "Pt": "8 Ga at 2.59 Å [cube]", "Ga1": "8 Ga (4 at 2.62 and 4 at 3.10 Å) and 4 Sr at 3.54 Å [distorted cuboctahedron]", "Ga2": "5 Ga (1 at 2.50 and 4 at 2.62 Å) and 4 Sr at 3.38 Å", "Ga3": "5 Ga (1 at 2.50 and 4 at 2.63 Å) and 4 Sr at 3.31 Å", "Ga4": "2 Pt at 2.59 Å, 7 Ga (2 at 2.63, 1 at 2.74 and 4 at 3.10 Å) and 2 Sr at 3.40 Å"}, "shortest_distances_of_other_pairs_Å": {"Sr–Pt": 3.97}, "lowest_mixture_of_other_formulas": [{"formula": "SrPtGa6", "space_group": "P4/mmm", "share_of_atoms": 0.615, "formation_energy_eV_per_atom": -0.552, "structure_is_from": "OQMD"}, {"formula": "SrGa4", "space_group": "I4/mmm", "share_of_atoms": 0.385, "formation_energy_eV_per_atom": -0.479, "structure_is_from": "the Materials Project"}], "energy_above_that_mixture_meV_per_atom": -1}, "structure": {"cell": {"a": 4.386, "c": 27.009}, "sites": [["Sr", "4e", 0, 0, 0.1469], ["Pt", "2a", 0, 0, 0], ["Ga", "4d", 0, 0.5, 0.25], ["Ga", "4e", 0, 0, 0.3032], ["Ga", "4e", 0, 0, 0.3958], ["Ga", "8g", 0, 0.5, 0.0507]], "relaxed_in": "r²SCAN", "before_relaxation": {"source": "a guess, made by putting other elements into another crystal's structure, and relaxing or resizing it with learned potentials", "space_group": "I4/mmm", "cell": {"a": 4.395, "c": 26.719}, "sites": [["Sr", "4e", 0, 0, 0.1466], ["Pt", "2a", 0, 0, 0], ["Ga", "4d", 0, 0.5, 0.25], ["Ga", "4e", 0, 0, 0.3033], ["Ga", "4e", 0, 0, 0.3957], ["Ga", "8g", 0, 0.5, 0.0511]]}}, "notes_on_the_results": {"notes": ["The relaxed crystal is itself among the listed phases, one built by analogy with a form of La₂NiGa₁₀.", "No moments survive from a start with parallel spins."]}, "run_times": {"relaxation_and_ground_state": ["The learned potential PET-MAD, first guess at the structure, which DFT may not use (13 atoms): 18 s on 4 vCPUs (AMD EPYC).", "r²SCAN single point, 4 runs (13 atoms): from 9 s (128 k-points, light settings) to 31 s (400 k-points) on 4 vCPUs (AMD EPYC), summing to 70 s.", "r²SCAN relaxation, 2 runs (13 atoms, 5 steps): 10 s (144 k-points) and 16 s (400 k-points) on 16 vCPUs (AMD EPYC).", "r²SCAN single point with band energies (13 atoms, 243 k-points, bands at 127 k-points): 16 s on 16 vCPUs (AMD EPYC).", "r²SCAN single point with density of states (13 atoms, 147 k-points, 1,176-point k-mesh for the density of states): 15 s on 16 vCPUs (AMD EPYC).", "r²SCAN+SOC single point with density of states (13 atoms, 147 k-points, 1,176-point k-mesh for the density of states): 48 s on 16 vCPUs (AMD EPYC).", "Together these used 34 vCPU-minutes."]}}